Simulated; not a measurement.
{"formula": "Sr2SnSe3", "space_group": "C2/c", "property": "relaxed structure and formation energy", "method": {"name": "r²SCAN+rVV10", "program": "dft"}, "notes": ["A learned potential took the relaxation's first steps, and DFT finished it. No distortion of lower symmetry was looked for, except any that an order of spins or orbitals brings, so the crystal may be unstable against one.", "The values with spin–orbit coupling rest on a further run, with no atom moved. All the others leave it out.", "The hull is built from a list of measured and predicted phases of these elements, in the same method. Most of those were relaxed by a learned potential and then loosely by DFT, which in a few left the potential's cell as it was.", "A label such as Se1 counts that element's sites, in the structure's order.", "The formation energy is relative to fcc Sr (ferromagnetic in r²SCAN+rVV10, unlike the real metal; the moments lower that metal by about 8 meV per Sr atom), grey Sn and trigonal Se.", "Our list of phases has no other structure of this formula, so none was compared.", "The gap in r²SCAN+rVV10 is typically 20 to 30% too narrow, by our tests."], "structure": {"cell": {"a": 13.845, "b": 6.197, "c": 8.737, "beta": 108.4}, "sites": [["Sr", "8f", 0.1663, 0.0006, 0.0831], ["Sn", "4e", 0, 0.4882, 0.25], ["Se", "4e", 0, 0.0375, 0.25], ["Se", "8f", 0.1646, 0.4996, 0.5824]], "relaxed_in": "r²SCAN+rVV10", "before_relaxation": {"source": "a calculated one from the Alexandria database", "space_group": "C2/c", "cell": {"a": 13.988, "b": 6.243, "c": 8.824, "beta": 108.39}, "sites": [["Sr", "8f", 0.1662, 0.0006, 0.0831], ["Sn", "4e", 0, 0.4867, 0.25], ["Se", "4e", 0, 0.0266, 0.25], ["Se", "8f", 0.1644, 0.4996, 0.5823]]}}, "values": {"formation_energy_eV_per_atom": -1.717, "energy_above_hull_meV_per_atom": 34, "cohesive_energy_eV_per_atom": 4.29, "band_gap_eV": 1.87, "gap_is_direct": true, "least_direct_gap_eV": 1.87, "density_g_per_cm3": 4.96, "volume_Å3_per_atom": 29.64, "magnetic_order": "none", "formation_energy_with_spin_orbit_eV_per_atom": -1.712, "band_gap_with_spin_orbit_eV": 1.84, "least_direct_gap_with_spin_orbit_eV": 1.84, "dimensions_of_bonding": 3, "is_polar": false, "nearest_neighbours_Å": {"Sn–Se": 2.79, "Sr–Se": 3.1}, "neighbours": {"Sr": "6 Se (4 at 3.10 and 2 at 3.12 Å) [SrSe₆ octahedron, angles 85 to 94°]", "Sn": "6 Se (1 at 2.79, 4 at 3.07 and 1 at 3.40 Å)", "Se1": "2 Sn at 2.79 and 3.40 Å and 4 Sr at 3.10 Å", "Se2": "2 Sn at 3.07 Å and 4 Sr (2 at 3.10 and 2 at 3.12 Å)"}, "lowest_mixture_of_other_formulas": [{"formula": "SrSe", "space_group": "Fm-3m", "share_of_atoms": 0.667, "formation_energy_eV_per_atom": -2.388, "structure_is_from": "the Materials Project"}, {"formula": "SnSe", "space_group": "Pnma", "share_of_atoms": 0.333, "formation_energy_eV_per_atom": -0.478, "structure_is_from": "the Materials Project"}], "energy_above_that_mixture_meV_per_atom": 34}, "notes_on_the_results": {"notes": ["Through its 6 Se, Sr shares edges with 7 Sr and 5 Sn, and corners with 4 Sr (Sr–Se–Sr 171 to 179°) and 2 Sn. Through its 6 Se, Sn shares edges with 10 Sr and 2 Sn, and corners with 4 Sr and 2 Sn (Sn–Se–Sn 180°).", "The relaxed crystal is itself among the listed phases, one from Alexandria.", "No moments survive from a start with parallel spins.", "The band gap is direct, at the zone-boundary point k = (0.5, 0.5, 0). The valence bands are as high at the zone-boundary point k = (0.5, 0.5, −0.5), to within 0.01 eV. Here k is in the reciprocal axes of the conventional cell."], "on_the_method": {"known_error": "On compounds with a large volume per atom in our tests, it missed measured formation enthalpies by 0.06 eV per atom and volumes by 1.7% on average. Its competing phases and elements may have used any of our builds. Put on one zero, their energies agreed within 0.13 meV per atom in nine of ten, but about one magnetic run in fifty ended in another state."}}, "run_times": {"relaxation_and_ground_state": ["The learned potential PET-MAD, first guess at the structure, which DFT may not use (12 atoms): 19 s on 4 vCPUs (AMD EPYC).", "r²SCAN+rVV10 single point, 2 runs (12 atoms, 30 k-points): 11 s and 19 s (spin-polarised) on 4 vCPUs (AMD EPYC).", "r²SCAN+rVV10 single point (12 atoms, 120 k-points): 9 s on 16 vCPUs (AMD EPYC).", "r²SCAN+rVV10 relaxation (12 atoms, 30 k-points, 7 steps): 10 s on 16 vCPUs (AMD EPYC).", "r²SCAN+rVV10 single point with band energies, 2 runs (12 atoms, 30 k-points): 9 s (bands at 30 k-points) and 12 s (bands at 74 k-points) on 16 vCPUs (AMD EPYC).", "r²SCAN+rVV10+SOC single point with band energies (12 atoms, 30 k-points, bands at 9 k-points): 14 s on 16 vCPUs (AMD EPYC).", "Together these used 18 vCPU-minutes."]}}